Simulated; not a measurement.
{"material": "amorphous P₀.₈La₀.₂O₂.₃ on GaN", "family": "amorphous insulators on GaN and silicon carbide", "design": {"channel": "GaN", "host": "P", "guest": "La", "share": 0.2, "nitrogen": 0}, "what": "one periodic stack of amorphous P₀.₈La₀.₂O₂.₃ and GaN(0001), with two interfaces", "formula": "Ga120La7H18N120O87P27", "method": "Quenched from the melt with the learned potential PET-MAD, and partly relaxed in r²SCAN with the channel's inner planes held. The barriers use this stack's line-up, HSE06 edges for the channel, and dielectric-dependent PBE0 edges for the vibrating glass. The channel is two mirrored halves, whose backs are capped with hydrogen and face each other across a gap.", "check_against_measurements": {"summary": "Barriers for holes were compared with 18 photoemission values from three groups, mostly of simple oxides on GaN. A change of insulator within one group's values was 0.63 eV off, against 1.03 eV for predicting no change, but among the metal oxides alone it was hardly better than predicting no change. Barriers for electrons failed the same check (1.6 eV off, no better than no change), and oxynitrides, the interface's own dipole and the other properties are unchecked.", "properties": {"barrier for holes": {"bar": "missed, with an error in a change of 0.63 eV, where 0.5 was allowed and predicting no change gives 1.03", "least_change_taken_as_resolved": "0.65 eV"}}, "failed": {"barrier for electrons": "an error in a change of 1.63 eV, against a bar of 0.50 and 1.60 for predicting no change"}}, "known_limit": "Against 12 measured cases on GaN and SiC, ten of this method's conduction edges were within about 0.8 eV, as often high as low. MgO's was about 3 eV too low, and that of an oxide of Al and Ti 1.5 eV too high. So a change in the barrier for electrons between insulators was no better than predicting none.", "caveats": ["By our own rule, a cell is partly crystallised if its cations' strongest Bragg peak is over half a perfect crystal's. Glassy ones have 0.15 to 0.4 of it, and some lie between.", "The hybrid's gaps of these glasses can miss those of real films by about 2 eV either way. Silica's is 9.9 eV against a measured 8.9 (Afanas'ev and Stesmans, 2000), and MgO's barriers on GaN are 2.3 eV for holes and 0.1 for electrons, against a measured 1.2 and 2.8 (Supardan and colleagues, 2019)."], "quench_ps": 14.4, "partly_crystallised": false, "strongest_bragg_peak_of_the_cations": 0.335, "barriers_ev": {"electrons": 4.149, "holes": 1.729}, "r2scan_gap_at_one_k_point_ev": 1.601, "largest_force_left_ev_angstrom": 0.053, "structure_from_learned_potential": {"lattice_angstrom": [[9.567, 5.524, 0.0], [-9.567, 5.524, 0.0], [0.0, 0.0, 46.956]], "sites_fractional": [["Ga", 0.0064, 0.5004, 0.5952], ["Ga", 0.1654, 0.8357, 0.6012], ["Ga", 0.9994, 0.9975, 0.5979], ["Ga", 0.1709, 0.3375, 0.5959], ["Ga", 0.3361, 0.6692, 0.5939], ["Ga", 0.3397, 0.1697, 0.5965], ["Ga", 0.5019, 0.5045, 0.5963], ["Ga", 0.6717, 0.835, 0.5972], ["Ga", 0.4969, 0.9999, 0.5974], ["Ga", 0.6708, 0.3357, 0.5979], ["Ga", 0.8319, 0.6628, 0.5964], ["Ga", 0.8429, 0.1703, 0.5971], ["N", 0.1701, 0.6728, 0.5837], ["N", 0.3343, 0.0002, 0.5824], ["N", 0.1682, 0.1663, 0.5854], ["N", 0.3366, 0.5019, 0.5814], ["N", 0.5062, 0.838, 0.5844], ["N", 0.5069, 0.34, 0.5839], ["N", 0.6686, 0.6685, 0.5833], ["N", 0.8358, 0.0018, 0.5835], ["N", 0.6706, 0.1672, 0.5862], ["N", 0.8378, 0.4995, 0.5835], ["N", 0.9992, 0.8306, 0.5849], ["N", 0.0046, 0.3344, 0.5822], ["Ga", 0.167, 0.6687, 0.5421], ["Ga", 0.3329, 0.9992, 0.542], ["Ga", 0.1668, 0.1662, 0.5427], ["Ga", 0.3338, 0.4999, 0.5409], ["Ga", 0.5015, 0.8347, 0.5422], ["Ga", 0.501, 0.3343, 0.5422], ["Ga", 0.6667, 0.6669, 0.5419], ["Ga", 0.8338, 0.0001, 0.5421], ["Ga", 0.6671, 0.1666, 0.5429], ["Ga", 0.8337, 0.4999, 0.5419], ["Ga", 0.0009, 0.833, 0.5429], ["Ga", 0.0006, 0.3334, 0.5413], ["N", 0.0, 0.5, 0.5286], ["N", 0.1667, 0.8333, 0.5286], ["N", 0.0, 0.0, 0.5286], ["N", 0.1667, 0.3333, 0.5286], ["N", 0.3333, 0.6667, 0.5286], ["N", 0.3333, 0.1667, 0.5286], ["N", 0.5, 0.5, 0.5286], ["N", 0.6667, 0.8333, 0.5286], ["N", 0.5, 0.0, 0.5286], ["N", 0.6667, 0.3333, 0.5286], ["N", 0.8333, 0.6667, 0.5286], ["N", 0.8333, 0.1667, 0.5286], ["Ga", 0.0, 0.5, 0.4869], ["Ga", 0.1667, 0.8333, 0.4869], ["Ga", 0.0, 0.0, 0.4869], ["Ga", 0.1667, 0.3333, 0.4869], ["Ga", 0.3333, 0.6667, 0.4869], ["Ga", 0.3333, 0.1667, 0.4869], ["Ga", 0.5, 0.5, 0.4869], ["Ga", 0.6667, 0.8333, 0.4869], ["Ga", 0.5, 0.0, 0.4869], ["Ga", 0.6667, 0.3333, 0.4869], ["Ga", 0.8333, 0.6667, 0.4869], ["Ga", 0.8333, 0.1667, 0.4869], ["N", 0.1667, 0.6667, 0.4733], ["N", 0.3333, 1.0, 0.4733], ["N", 0.1667, 0.1667, 0.4733], ["N", 0.3333, 0.5, 0.4733], ["N", 0.5, 0.8333, 0.4733], ["N", 0.5, 0.3333, 0.4733], ["N", 0.6667, 0.6667, 0.4733], ["N", 0.8333, 1.0, 0.4733], ["N", 0.6667, 0.1667, 0.4733], ["N", 0.8333, 0.5, 0.4733], ["N", 0.0, 0.8333, 0.4733], ["N", 1.0, 0.3333, 0.4733], ["Ga", 0.1667, 0.6667, 0.4316], ["Ga", 0.3333, 1.0, 0.4316], ["Ga", 0.1667, 0.1667, 0.4316], ["Ga", 0.3333, 0.5, 0.4316], ["Ga", 0.5, 0.8333, 0.4316], ["Ga", 0.5, 0.3333, 0.4316], ["Ga", 0.6667, 0.6667, 0.4316], ["Ga", 0.8333, 1.0, 0.4316], ["Ga", 0.6667, 0.1667, 0.4316], ["Ga", 0.8333, 0.5, 0.4316], ["Ga", 0.0, 0.8333, 0.4316], ["Ga", 1.0, 0.3333, 0.4316], ["N", 0.0, 0.5, 0.418], ["N", 0.1667, 0.8333, 0.418], ["N", 0.0, 0.0, 0.418], ["N", 0.1667, 0.3333, 0.418], ["N", 0.3333, 0.6667, 0.418], ["N", 0.3333, 0.1667, 0.418], ["N", 0.5, 0.5, 0.418], ["N", 0.6667, 0.8333, 0.418], ["N", 0.5, 0.0, 0.418], ["N", 0.6667, 0.3333, 0.418], ["N", 0.8333, 0.6667, 0.418], ["N", 0.8333, 0.1667, 0.418], ["Ga", 0.0, 0.5, 0.3763], ["Ga", 0.1667, 0.8333, 0.3763], ["Ga", 0.0, 0.0, 0.3763], ["Ga", 0.1667, 0.3333, 0.3763], ["Ga", 0.3333, 0.6667, 0.3763], ["Ga", 0.3333, 0.1667, 0.3763], ["Ga", 0.5, 0.5, 0.3763], ["Ga", 0.6667, 0.8333, 0.3763], ["Ga", 0.5, 0.0, 0.3763], ["Ga", 0.6667, 0.3333, 0.3763], ["Ga", 0.8333, 0.6667, 0.3763], ["Ga", 0.8333, 0.1667, 0.3763], ["N", 0.1667, 0.6667, 0.3627], ["N", 0.3333, 1.0, 0.3627], ["N", 0.1667, 0.1667, 0.3627], ["N", 0.3333, 0.5, 0.3627], ["N", 0.5, 0.8333, 0.3627], ["N", 0.5, 0.3333, 0.3627], ["N", 0.6667, 0.6667, 0.3627], ["N", 0.8333, 1.0, 0.3627], ["N", 0.6667, 0.1667, 0.3627], ["N", 0.8333, 0.5, 0.3627], ["N", 0.0, 0.8333, 0.3627], ["N", 1.0, 0.3333, 0.3627], ["H", 0.3333, 1.0, 0.3409], ["H", 0.1667, 0.1667, 0.3409], ["H", 0.3333, 0.5, 0.3409], ["H", 0.5, 0.8333, 0.3409], ["H", 0.6667, 0.6667, 0.3409], ["H", 0.6667, 0.1667, 0.3409], ["H", 0.8333, 0.5, 0.3409], ["H", 0.0, 0.8333, 0.3409], ["H", 1.0, 0.3333, 0.3409], ["Ga", 0.9937, 0.4936, 0.0001], ["Ga", 0.1594, 0.8274, 0.9997], ["Ga", 0.9971, 0.9966, 0.0002], ["Ga", 0.1633, 0.3305, 0.9996], ["Ga", 0.3342, 0.6636, 0.0012], ["Ga", 0.3281, 0.1612, 0.0011], ["Ga", 0.496, 0.4939, 0.0022], ["Ga", 0.6642, 0.8341, 0.0003], ["Ga", 0.4962, 0.9975, 0.0027], ["Ga", 0.6597, 0.3244, 0.0007], ["Ga", 0.83, 0.6645, 0.0017], ["Ga", 0.8293, 0.1622, 0.9965], ["N", 0.1645, 0.6615, 0.0127], ["N", 0.3242, 0.9919, 0.0143], ["N", 0.1653, 0.1666, 0.0136], ["N", 0.3305, 0.4961, 0.0141], ["N", 0.4976, 0.8314, 0.0143], ["N", 0.4961, 0.328, 0.0146], ["N", 0.6629, 0.6653, 0.013], ["N", 0.829, 0.9972, 0.0136], ["N", 0.6655, 0.1628, 0.0143], ["N", 0.8262, 0.4935, 0.0136], ["N", 0.9969, 0.8287, 0.0146], ["N", 0.9967, 0.3302, 0.0126], ["Ga", 0.1663, 0.6662, 0.055], ["Ga", 0.3316, 0.9987, 0.0556], ["Ga", 0.1665, 0.1669, 0.0551], ["Ga", 0.3324, 0.4989, 0.0556], ["Ga", 0.5003, 0.8333, 0.0558], ["Ga", 0.4999, 0.3322, 0.0558], ["Ga", 0.6667, 0.6673, 0.0554], ["Ga", 0.8329, 0.0005, 0.0548], ["Ga", 0.668, 0.1666, 0.0553], ["Ga", 0.8323, 0.4987, 0.0553], ["Ga", 0.0003, 0.8335, 0.0556], ["Ga", 0.999, 0.3322, 0.0546], ["N", 0.0, 0.5, 0.0689], ["N", 0.1667, 0.8333, 0.0689], ["N", 0.0, 0.0, 0.0689], ["N", 0.1667, 0.3333, 0.0689], ["N", 0.3333, 0.6667, 0.0689], ["N", 0.3333, 0.1667, 0.0689], ["N", 0.5, 0.5, 0.0689], ["N", 0.6667, 0.8333, 0.0689], ["N", 0.5, 0.0, 0.0689], ["N", 0.6667, 0.3333, 0.0689], ["N", 0.8333, 0.6667, 0.0689], ["N", 0.8333, 0.1667, 0.0689], ["Ga", 0.0, 0.5, 0.1106], ["Ga", 0.1667, 0.8333, 0.1106], ["Ga", 0.0, 0.0, 0.1106], ["Ga", 0.1667, 0.3333, 0.1106], ["Ga", 0.3333, 0.6667, 0.1106], ["Ga", 0.3333, 0.1667, 0.1106], ["Ga", 0.5, 0.5, 0.1106], ["Ga", 0.6667, 0.8333, 0.1106], ["Ga", 0.5, 0.0, 0.1106], ["Ga", 0.6667, 0.3333, 0.1106], ["Ga", 0.8333, 0.6667, 0.1106], ["Ga", 0.8333, 0.1667, 0.1106], ["N", 0.1667, 0.6667, 0.1243], ["N", 0.3333, 1.0, 0.1243], ["N", 0.1667, 0.1667, 0.1243], ["N", 0.3333, 0.5, 0.1243], ["N", 0.5, 0.8333, 0.1243], ["N", 0.5, 0.3333, 0.1243], ["N", 0.6667, 0.6667, 0.1243], ["N", 0.8333, 1.0, 0.1243], ["N", 0.6667, 0.1667, 0.1243], ["N", 0.8333, 0.5, 0.1243], ["N", 0.0, 0.8333, 0.1243], ["N", 1.0, 0.3333, 0.1243], ["Ga", 0.1667, 0.6667, 0.1659], ["Ga", 0.3333, 1.0, 0.1659], ["Ga", 0.1667, 0.1667, 0.1659], ["Ga", 0.3333, 0.5, 0.1659], ["Ga", 0.5, 0.8333, 0.1659], ["Ga", 0.5, 0.3333, 0.1659], ["Ga", 0.6667, 0.6667, 0.1659], ["Ga", 0.8333, 1.0, 0.1659], ["Ga", 0.6667, 0.1667, 0.1659], ["Ga", 0.8333, 0.5, 0.1659], ["Ga", 0.0, 0.8333, 0.1659], ["Ga", 1.0, 0.3333, 0.1659], ["N", 0.0, 0.5, 0.1796], ["N", 0.1667, 0.8333, 0.1796], ["N", 0.0, 0.0, 0.1796], ["N", 0.1667, 0.3333, 0.1796], ["N", 0.3333, 0.6667, 0.1796], ["N", 0.3333, 0.1667, 0.1796], ["N", 0.5, 0.5, 0.1796], ["N", 0.6667, 0.8333, 0.1796], ["N", 0.5, 0.0, 0.1796], ["N", 0.6667, 0.3333, 0.1796], ["N", 0.8333, 0.6667, 0.1796], ["N", 0.8333, 0.1667, 0.1796], ["Ga", 0.0, 0.5, 0.2212], ["Ga", 0.1667, 0.8333, 0.2212], ["Ga", 0.0, 0.0, 0.2212], ["Ga", 0.1667, 0.3333, 0.2212], ["Ga", 0.3333, 0.6667, 0.2212], ["Ga", 0.3333, 0.1667, 0.2212], ["Ga", 0.5, 0.5, 0.2212], ["Ga", 0.6667, 0.8333, 0.2212], ["Ga", 0.5, 0.0, 0.2212], ["Ga", 0.6667, 0.3333, 0.2212], ["Ga", 0.8333, 0.6667, 0.2212], ["Ga", 0.8333, 0.1667, 0.2212], ["N", 0.1667, 0.6667, 0.2349], ["N", 0.3333, 1.0, 0.2349], ["N", 0.1667, 0.1667, 0.2349], ["N", 0.3333, 0.5, 0.2349], ["N", 0.5, 0.8333, 0.2349], ["N", 0.5, 0.3333, 0.2349], ["N", 0.6667, 0.6667, 0.2349], ["N", 0.8333, 1.0, 0.2349], ["N", 0.6667, 0.1667, 0.2349], ["N", 0.8333, 0.5, 0.2349], ["N", 0.0, 0.8333, 0.2349], ["N", 1.0, 0.3333, 0.2349], ["H", 0.3333, 1.0, 0.2566], ["H", 0.1667, 0.1667, 0.2566], ["H", 0.3333, 0.5, 0.2566], ["H", 0.5, 0.8333, 0.2566], ["H", 0.6667, 0.6667, 0.2566], ["H", 0.6667, 0.1667, 0.2566], ["H", 0.8333, 0.5, 0.2566], ["H", 0.0, 0.8333, 0.2566], ["H", 1.0, 0.3333, 0.2566], ["O", 0.9688, 0.5134, 0.9604], ["O", 0.9625, 0.8661, 0.9077], ["O", 0.3498, 0.0469, 0.6786], ["P", 0.8662, 0.0642, 0.7537], ["La", 0.2585, 0.6921, 0.8894], ["P", 0.4788, 0.1387, 0.9513], ["O", 0.0744, 0.5542, 0.7967], ["O", 0.847, 0.3782, 0.7205], ["P", 0.7505, 0.4915, 0.6543], ["O", 0.9199, 0.1909, 0.6337], ["O", 0.5773, 0.2819, 0.865], ["O", 0.3697, 0.8101, 0.8274], ["P", 0.3313, 0.8452, 0.7963], ["La", 0.7363, 0.7074, 0.8362], ["O", 0.3536, 0.2137, 0.768], ["O", 0.2361, 0.4742, 0.8196], ["O", 0.3543, 0.9851, 0.728], ["P", 0.7747, 0.4255, 0.7458], ["O", 0.8653, 0.581, 0.7461], ["O", 0.9995, 0.9925, 0.9629], ["O", 0.6186, 0.2754, 0.9613], ["O", 0.2131, 0.0593, 0.8097], ["O", 0.2089, 0.9637, 0.6326], ["O", 0.644, 0.4586, 0.6781], ["P", 0.1, 0.9041, 0.7976], ["O", 0.9764, 0.3339, 0.8247], ["O", 0.3761, 0.6692, 0.9624], ["La", 0.7101, 0.3249, 0.909], ["La", 0.9228, 0.7937, 0.7234], ["P", 0.8434, 0.2802, 0.8428], ["O", 0.896, 0.5419, 0.6706], ["O", 0.4526, 0.9917, 0.6366], ["O", 0.3157, 0.311, 0.8141], ["O", 0.9606, 0.634, 0.9176], ["O", 0.8299, 0.1597, 0.9587], ["O", 0.18, 0.3599, 0.9606], ["P", 0.9787, 0.757, 0.8928], ["P", 0.2556, 0.5874, 0.6983], ["P", 0.9338, 0.1743, 0.6655], ["O", 0.3304, 0.5293, 0.6769], ["O", 0.182, 0.0642, 0.713], ["O", 0.8602, 0.6688, 0.8721], ["P", 0.1056, 0.4983, 0.8218], ["O", 0.1327, 0.8292, 0.6996], ["La", 0.8848, 0.0247, 0.9298], ["O", 0.4316, 0.3923, 0.7081], ["O", 0.666, 0.4691, 0.8261], ["O", 0.7379, 0.0458, 0.7684], ["O", 0.1165, 0.7769, 0.96], ["O", 0.0125, 0.466, 0.6344], ["O", 0.7688, 0.607, 0.6344], ["O", 0.4489, 0.6938, 0.8607], ["O", 0.3423, 0.3803, 0.921], ["P", 0.3541, 0.0469, 0.6459], ["O", 0.8575, 0.2499, 0.6802], ["O", 0.4769, 0.0088, 0.9637], ["O", 0.9054, 0.1894, 0.7283], ["P", 0.3424, 0.2, 0.7991], ["O", 0.6312, 0.3849, 0.729], ["O", 0.6175, 0.8367, 0.8201], ["O", 0.6565, 0.1203, 0.7141], ["O", 0.6945, 0.8307, 0.6365], ["O", 0.6627, 0.6232, 0.718], ["O", 0.1992, 0.4979, 0.9164], ["O", 0.1251, 0.5617, 0.851], ["P", 0.6092, 0.3199, 0.8343], ["O", 0.5202, 0.6342, 0.9244], ["P", 0.1901, 0.3656, 0.9282], ["P", 0.0408, 0.5863, 0.6541], ["O", 0.086, 0.236, 0.9132], ["O", 0.2156, 0.3811, 0.6341], ["O", 0.71, 0.3584, 0.6377], ["O", 0.2999, 0.4365, 0.77], ["O", 0.3292, 0.7434, 0.7751], ["O", 0.8626, 0.3583, 0.8696], ["P", 0.5003, 0.7482, 0.9424], ["P", 0.9763, 0.6513, 0.9511], ["O", 0.3357, 0.6474, 0.633], ["O", 0.1234, 0.7982, 0.8819], ["O", 0.8304, 0.9351, 0.736], ["O", 0.4889, 0.1405, 0.9193], ["O", 0.0776, 0.7134, 0.637], ["P", 0.4948, 0.4831, 0.9315], ["O", 0.4761, 0.2171, 0.8154], ["O", 0.9713, 0.8462, 0.8159], ["O", 0.7578, 0.9121, 0.8743], ["O", 0.6389, 0.8297, 0.9592], ["O", 0.9587, 0.96, 0.6362], ["O", 0.8248, 0.0154, 0.6724], ["O", 0.559, 0.9539, 0.8596], ["O", 0.4348, 0.9914, 0.7877], ["P", 0.7137, 0.0196, 0.8721], ["O", 0.1756, 0.4715, 0.7185], ["O", 0.7409, 0.3344, 0.7704], ["O", 0.7194, 0.2708, 0.8246], ["O", 0.491, 0.5669, 0.8076], ["O", 0.1848, 0.8267, 0.8054], ["La", 0.5074, 0.9181, 0.7434], ["O", 0.3535, 0.1504, 0.9621], ["P", 0.34, 0.5187, 0.6441], ["P", 0.3455, 0.4604, 0.8003], ["P", 0.2486, 0.9753, 0.7066], ["O", 0.7274, 0.1044, 0.8978], ["O", 0.4759, 0.5225, 0.6358], ["P", 0.5863, 0.4735, 0.71], ["O", 0.0704, 0.2206, 0.6788], ["O", 0.1417, 0.5996, 0.6781], ["O", 0.4731, 0.8247, 0.9194], ["O", 0.8049, 0.1238, 0.8467], ["O", 0.8491, 0.658, 0.962], ["O", 0.5048, 0.4739, 0.9633], ["O", 0.0085, 0.1315, 0.7673], ["La", 0.2029, 0.272, 0.7319], ["P", 0.5041, 0.8141, 0.8403], ["O", 0.079, 0.9024, 0.7664], ["P", 0.8276, 0.8907, 0.6549], ["P", 0.8059, 0.2268, 0.7122], ["O", 0.5957, 0.461, 0.9146], ["O", 0.4107, 0.1966, 0.6344], ["O", 0.8345, 0.7973, 0.6767], ["O", 0.3625, 0.7288, 0.7078]]}, "structure_after_r2scan": {"lattice_angstrom": [[9.567, 5.524, 0.0], [-9.567, 5.524, 0.0], [0.0, 0.0, 46.956]], "sites_fractional": [["Ga", 0.0059, 0.5011, 0.5956], ["Ga", 0.164, 0.835, 0.6014], ["Ga", 0.9985, 0.9979, 0.5981], ["Ga", 0.1706, 0.3381, 0.5961], ["Ga", 0.336, 0.67, 0.5939], ["Ga", 0.3392, 0.1709, 0.5965], ["Ga", 0.502, 0.506, 0.5969], ["Ga", 0.6717, 0.8361, 0.5975], ["Ga", 0.4978, 0.0021, 0.5978], ["Ga", 0.6706, 0.3366, 0.5982], ["Ga", 0.8321, 0.6633, 0.5969], ["Ga", 0.8431, 0.1711, 0.5972], ["N", 0.1698, 0.6729, 0.5837], ["N", 0.3344, 0.0014, 0.5827], ["N", 0.1675, 0.1667, 0.5854], ["N", 0.3369, 0.5028, 0.5814], ["N", 0.5061, 0.8394, 0.5846], ["N", 0.5068, 0.3411, 0.5841], ["N", 0.6687, 0.6695, 0.5834], ["N", 0.8357, 0.0027, 0.5834], ["N", 0.6713, 0.1689, 0.586], ["N", 0.8374, 0.5, 0.5836], ["N", 0.9992, 0.8315, 0.5849], ["N", 0.0048, 0.3356, 0.5823], ["Ga", 0.1669, 0.6687, 0.5422], ["Ga", 0.3329, 0.9993, 0.5422], ["Ga", 0.1665, 0.1662, 0.5428], ["Ga", 0.3339, 0.5, 0.5411], ["Ga", 0.5017, 0.8351, 0.5424], ["Ga", 0.5012, 0.3348, 0.5423], ["Ga", 0.6667, 0.667, 0.5421], ["Ga", 0.8337, 0.0002, 0.5422], ["Ga", 0.6672, 0.1668, 0.543], ["Ga", 0.8337, 0.5001, 0.5421], ["Ga", 0.0008, 0.833, 0.543], ["Ga", 0.0007, 0.3336, 0.5415], ["N", 0.0, 0.5, 0.5286], ["N", 0.1667, 0.8333, 0.5286], ["N", 0.0, 0.0, 0.5286], ["N", 0.1667, 0.3333, 0.5286], ["N", 0.3333, 0.6667, 0.5286], ["N", 0.3333, 0.1667, 0.5286], ["N", 0.5, 0.5, 0.5286], ["N", 0.6667, 0.8333, 0.5286], ["N", 0.5, 0.0, 0.5286], ["N", 0.6667, 0.3333, 0.5286], ["N", 0.8333, 0.6667, 0.5286], ["N", 0.8333, 0.1667, 0.5286], ["Ga", 0.0, 0.5, 0.4869], ["Ga", 0.1667, 0.8333, 0.4869], ["Ga", 0.0, 0.0, 0.4869], ["Ga", 0.1667, 0.3333, 0.4869], ["Ga", 0.3333, 0.6667, 0.4869], ["Ga", 0.3333, 0.1667, 0.4869], ["Ga", 0.5, 0.5, 0.4869], ["Ga", 0.6667, 0.8333, 0.4869], ["Ga", 0.5, 0.0, 0.4869], ["Ga", 0.6667, 0.3333, 0.4869], ["Ga", 0.8333, 0.6667, 0.4869], ["Ga", 0.8333, 0.1667, 0.4869], ["N", 0.1667, 0.6667, 0.4733], ["N", 0.3333, 1.0, 0.4733], ["N", 0.1667, 0.1667, 0.4733], ["N", 0.3333, 0.5, 0.4733], ["N", 0.5, 0.8333, 0.4733], ["N", 0.5, 0.3333, 0.4733], ["N", 0.6667, 0.6667, 0.4733], ["N", 0.8333, 1.0, 0.4733], ["N", 0.6667, 0.1667, 0.4733], ["N", 0.8333, 0.5, 0.4733], ["N", 0.0, 0.8333, 0.4733], ["N", 1.0, 0.3333, 0.4733], ["Ga", 0.1667, 0.6667, 0.4316], ["Ga", 0.3333, 1.0, 0.4316], ["Ga", 0.1667, 0.1667, 0.4316], ["Ga", 0.3333, 0.5, 0.4316], ["Ga", 0.5, 0.8333, 0.4316], ["Ga", 0.5, 0.3333, 0.4316], ["Ga", 0.6667, 0.6667, 0.4316], ["Ga", 0.8333, 1.0, 0.4316], ["Ga", 0.6667, 0.1667, 0.4316], ["Ga", 0.8333, 0.5, 0.4316], ["Ga", 0.0, 0.8333, 0.4316], ["Ga", 1.0, 0.3333, 0.4316], ["N", 0.0, 0.5, 0.418], ["N", 0.1667, 0.8333, 0.418], ["N", 0.0, 0.0, 0.418], ["N", 0.1667, 0.3333, 0.418], ["N", 0.3333, 0.6667, 0.418], ["N", 0.3333, 0.1667, 0.418], ["N", 0.5, 0.5, 0.418], ["N", 0.6667, 0.8333, 0.418], ["N", 0.5, 0.0, 0.418], ["N", 0.6667, 0.3333, 0.418], ["N", 0.8333, 0.6667, 0.418], ["N", 0.8333, 0.1667, 0.418], ["Ga", 0.0, 0.5, 0.3763], ["Ga", 0.1667, 0.8333, 0.3763], ["Ga", 0.0, 0.0, 0.3763], ["Ga", 0.1667, 0.3333, 0.3763], ["Ga", 0.3333, 0.6667, 0.3763], ["Ga", 0.3333, 0.1667, 0.3763], ["Ga", 0.5, 0.5, 0.3763], ["Ga", 0.6667, 0.8333, 0.3763], ["Ga", 0.5, 0.0, 0.3763], ["Ga", 0.6667, 0.3333, 0.3763], ["Ga", 0.8333, 0.6667, 0.3763], ["Ga", 0.8333, 0.1667, 0.3763], ["N", 0.1667, 0.6667, 0.3627], ["N", 0.3333, 1.0, 0.3627], ["N", 0.1667, 0.1667, 0.3627], ["N", 0.3333, 0.5, 0.3627], ["N", 0.5, 0.8333, 0.3627], ["N", 0.5, 0.3333, 0.3627], ["N", 0.6667, 0.6667, 0.3627], ["N", 0.8333, 1.0, 0.3627], ["N", 0.6667, 0.1667, 0.3627], ["N", 0.8333, 0.5, 0.3627], ["N", 0.0, 0.8333, 0.3627], ["N", 1.0, 0.3333, 0.3627], ["H", 0.3333, 1.0, 0.3409], ["H", 0.1667, 0.1667, 0.3409], ["H", 0.3333, 0.5, 0.3409], ["H", 0.5, 0.8333, 0.3409], ["H", 0.6667, 0.6667, 0.3409], ["H", 0.6667, 0.1667, 0.3409], ["H", 0.8333, 0.5, 0.3409], ["H", 0.0, 0.8333, 0.3409], ["H", 1.0, 0.3333, 0.3409], ["Ga", 0.9945, 0.4951, 0.0002], ["Ga", 0.1594, 0.8283, 0.9996], ["Ga", 0.9963, 0.9972, 0.0003], ["Ga", 0.1636, 0.3321, 0.9994], ["Ga", 0.3341, 0.6648, 0.0012], ["Ga", 0.3285, 0.1628, 0.001], ["Ga", 0.4963, 0.4954, 0.0019], ["Ga", 0.6635, 0.8358, 0.9996], ["Ga", 0.4965, 0.9996, 0.0022], ["Ga", 0.6608, 0.3264, 0.0005], ["Ga", 0.8304, 0.6658, 0.0015], ["Ga", 0.83, 0.1632, 0.9969], ["N", 0.1649, 0.6629, 0.0128], ["N", 0.3243, 0.9933, 0.0142], ["N", 0.1655, 0.1679, 0.0134], ["N", 0.331, 0.4973, 0.0141], ["N", 0.4977, 0.8334, 0.0142], ["N", 0.4969, 0.3298, 0.0145], ["N", 0.6633, 0.6672, 0.0128], ["N", 0.8282, 0.9973, 0.0138], ["N", 0.6655, 0.1644, 0.0143], ["N", 0.8268, 0.4948, 0.0137], ["N", 0.9972, 0.8293, 0.0147], ["N", 0.9977, 0.3319, 0.0128], ["Ga", 0.1664, 0.6664, 0.0549], ["Ga", 0.3315, 0.9988, 0.0555], ["Ga", 0.1665, 0.1671, 0.055], ["Ga", 0.3324, 0.499, 0.0554], ["Ga", 0.5004, 0.8338, 0.0556], ["Ga", 0.5, 0.3325, 0.0556], ["Ga", 0.6668, 0.6677, 0.0551], ["Ga", 0.8325, 0.0002, 0.0548], ["Ga", 0.6678, 0.1668, 0.0552], ["Ga", 0.8322, 0.4988, 0.0552], ["Ga", 0.0003, 0.8335, 0.0555], ["Ga", 0.9992, 0.3325, 0.0546], ["N", 0.0, 0.5, 0.0689], ["N", 0.1667, 0.8333, 0.0689], ["N", 0.0, 0.0, 0.0689], ["N", 0.1667, 0.3333, 0.0689], ["N", 0.3333, 0.6667, 0.0689], ["N", 0.3333, 0.1667, 0.0689], ["N", 0.5, 0.5, 0.0689], ["N", 0.6667, 0.8333, 0.0689], ["N", 0.5, 0.0, 0.0689], ["N", 0.6667, 0.3333, 0.0689], ["N", 0.8333, 0.6667, 0.0689], ["N", 0.8333, 0.1667, 0.0689], ["Ga", 0.0, 0.5, 0.1106], ["Ga", 0.1667, 0.8333, 0.1106], ["Ga", 0.0, 0.0, 0.1106], ["Ga", 0.1667, 0.3333, 0.1106], ["Ga", 0.3333, 0.6667, 0.1106], ["Ga", 0.3333, 0.1667, 0.1106], ["Ga", 0.5, 0.5, 0.1106], ["Ga", 0.6667, 0.8333, 0.1106], ["Ga", 0.5, 0.0, 0.1106], ["Ga", 0.6667, 0.3333, 0.1106], ["Ga", 0.8333, 0.6667, 0.1106], ["Ga", 0.8333, 0.1667, 0.1106], ["N", 0.1667, 0.6667, 0.1243], ["N", 0.3333, 1.0, 0.1243], ["N", 0.1667, 0.1667, 0.1243], ["N", 0.3333, 0.5, 0.1243], ["N", 0.5, 0.8333, 0.1243], ["N", 0.5, 0.3333, 0.1243], ["N", 0.6667, 0.6667, 0.1243], ["N", 0.8333, 1.0, 0.1243], ["N", 0.6667, 0.1667, 0.1243], ["N", 0.8333, 0.5, 0.1243], ["N", 0.0, 0.8333, 0.1243], ["N", 1.0, 0.3333, 0.1243], ["Ga", 0.1667, 0.6667, 0.1659], ["Ga", 0.3333, 1.0, 0.1659], ["Ga", 0.1667, 0.1667, 0.1659], ["Ga", 0.3333, 0.5, 0.1659], ["Ga", 0.5, 0.8333, 0.1659], ["Ga", 0.5, 0.3333, 0.1659], ["Ga", 0.6667, 0.6667, 0.1659], ["Ga", 0.8333, 1.0, 0.1659], ["Ga", 0.6667, 0.1667, 0.1659], ["Ga", 0.8333, 0.5, 0.1659], ["Ga", 0.0, 0.8333, 0.1659], ["Ga", 1.0, 0.3333, 0.1659], ["N", 0.0, 0.5, 0.1796], ["N", 0.1667, 0.8333, 0.1796], ["N", 0.0, 0.0, 0.1796], ["N", 0.1667, 0.3333, 0.1796], ["N", 0.3333, 0.6667, 0.1796], ["N", 0.3333, 0.1667, 0.1796], ["N", 0.5, 0.5, 0.1796], ["N", 0.6667, 0.8333, 0.1796], ["N", 0.5, 0.0, 0.1796], ["N", 0.6667, 0.3333, 0.1796], ["N", 0.8333, 0.6667, 0.1796], ["N", 0.8333, 0.1667, 0.1796], ["Ga", 0.0, 0.5, 0.2212], ["Ga", 0.1667, 0.8333, 0.2212], ["Ga", 0.0, 0.0, 0.2212], ["Ga", 0.1667, 0.3333, 0.2212], ["Ga", 0.3333, 0.6667, 0.2212], ["Ga", 0.3333, 0.1667, 0.2212], ["Ga", 0.5, 0.5, 0.2212], ["Ga", 0.6667, 0.8333, 0.2212], ["Ga", 0.5, 0.0, 0.2212], ["Ga", 0.6667, 0.3333, 0.2212], ["Ga", 0.8333, 0.6667, 0.2212], ["Ga", 0.8333, 0.1667, 0.2212], ["N", 0.1667, 0.6667, 0.2349], ["N", 0.3333, 1.0, 0.2349], ["N", 0.1667, 0.1667, 0.2349], ["N", 0.3333, 0.5, 0.2349], ["N", 0.5, 0.8333, 0.2349], ["N", 0.5, 0.3333, 0.2349], ["N", 0.6667, 0.6667, 0.2349], ["N", 0.8333, 1.0, 0.2349], ["N", 0.6667, 0.1667, 0.2349], ["N", 0.8333, 0.5, 0.2349], ["N", 0.0, 0.8333, 0.2349], ["N", 1.0, 0.3333, 0.2349], ["H", 0.3333, 1.0, 0.2566], ["H", 0.1667, 0.1667, 0.2566], ["H", 0.3333, 0.5, 0.2566], ["H", 0.5, 0.8333, 0.2566], ["H", 0.6667, 0.6667, 0.2566], ["H", 0.6667, 0.1667, 0.2566], ["H", 0.8333, 0.5, 0.2566], ["H", 0.0, 0.8333, 0.2566], ["H", 1.0, 0.3333, 0.2566], ["O", 0.9723, 0.516, 0.9607], ["O", 0.9567, 0.8625, 0.9086], ["O", 0.3543, 0.0541, 0.6791], ["P", 0.8683, 0.0688, 0.7539], ["La", 0.2483, 0.6883, 0.8876], ["P", 0.4815, 0.1452, 0.951], ["O", 0.0788, 0.5417, 0.7916], ["O", 0.8451, 0.3804, 0.72], ["P", 0.743, 0.4903, 0.6545], ["O", 0.9196, 0.1897, 0.6336], ["O", 0.5777, 0.2858, 0.8639], ["O", 0.3757, 0.8251, 0.8281], ["P", 0.3338, 0.8467, 0.7964], ["La", 0.7335, 0.7011, 0.8349], ["O", 0.3481, 0.2095, 0.7679], ["O", 0.2364, 0.4718, 0.8201], ["O", 0.3517, 0.9882, 0.7283], ["P", 0.7734, 0.4257, 0.7458], ["O", 0.8635, 0.5812, 0.7468], ["O", 0.9932, 0.987, 0.9632], ["O", 0.6218, 0.281, 0.9612], ["O", 0.2161, 0.0535, 0.8104], ["O", 0.2121, 0.9527, 0.6341], ["O", 0.6388, 0.4623, 0.6784], ["P", 0.1006, 0.9009, 0.7976], ["O", 0.9767, 0.3345, 0.8237], ["O", 0.3739, 0.6698, 0.9626], ["La", 0.7097, 0.3318, 0.9075], ["La", 0.9251, 0.7955, 0.7238], ["P", 0.8459, 0.281, 0.8424], ["O", 0.8883, 0.5388, 0.6707], ["O", 0.464, 0.0069, 0.637], ["O", 0.3111, 0.3044, 0.8143], ["O", 0.9609, 0.6335, 0.9177], ["O", 0.8339, 0.1591, 0.9594], ["O", 0.1808, 0.364, 0.9607], ["P", 0.9732, 0.756, 0.8928], ["P", 0.2506, 0.5913, 0.6982], ["P", 0.9352, 0.1763, 0.6655], ["O", 0.3258, 0.5325, 0.677], ["O", 0.1835, 0.0712, 0.713], ["O", 0.853, 0.6655, 0.8727], ["P", 0.1057, 0.4974, 0.8188], ["O", 0.134, 0.8367, 0.6989], ["La", 0.886, 0.0269, 0.9297], ["O", 0.4301, 0.3983, 0.7091], ["O", 0.6756, 0.4671, 0.8242], ["O", 0.7374, 0.0458, 0.7683], ["O", 0.1161, 0.7794, 0.96], ["O", 0.0065, 0.4624, 0.6347], ["O", 0.7611, 0.6047, 0.6342], ["O", 0.4464, 0.7009, 0.8613], ["O", 0.3428, 0.3862, 0.921], ["P", 0.3562, 0.05, 0.6464], ["O", 0.8599, 0.2527, 0.68], ["O", 0.4789, 0.015, 0.9635], ["O", 0.9061, 0.1937, 0.7285], ["P", 0.3407, 0.1957, 0.799], ["O", 0.6297, 0.3864, 0.7291], ["O", 0.6171, 0.8366, 0.8208], ["O", 0.6576, 0.122, 0.7135], ["O", 0.6937, 0.8346, 0.6367], ["O", 0.6628, 0.626, 0.719], ["O", 0.195, 0.4994, 0.9164], ["O", 0.1212, 0.5717, 0.8466], ["P", 0.6118, 0.3181, 0.8331], ["O", 0.5201, 0.6405, 0.9242], ["P", 0.1899, 0.369, 0.9282], ["P", 0.032, 0.5836, 0.654], ["O", 0.087, 0.2379, 0.9135], ["O", 0.2131, 0.3839, 0.6342], ["O", 0.7012, 0.3563, 0.6381], ["O", 0.3147, 0.4444, 0.7709], ["O", 0.3419, 0.7447, 0.7768], ["O", 0.8645, 0.3637, 0.8685], ["P", 0.4948, 0.7513, 0.942], ["P", 0.9773, 0.6521, 0.951], ["O", 0.3327, 0.6499, 0.633], ["O", 0.1171, 0.7992, 0.8813], ["O", 0.8387, 0.9415, 0.7362], ["O", 0.4901, 0.1478, 0.9191], ["O", 0.0601, 0.705, 0.6357], ["P", 0.4954, 0.4899, 0.9313], ["O", 0.4773, 0.2174, 0.8146], ["O", 0.9735, 0.843, 0.8163], ["O", 0.7577, 0.9149, 0.876], ["O", 0.6336, 0.8361, 0.9589], ["O", 0.9576, 0.9571, 0.6362], ["O", 0.827, 0.0173, 0.6726], ["O", 0.5658, 0.963, 0.8596], ["O", 0.4285, 0.993, 0.7866], ["P", 0.7178, 0.0247, 0.8728], ["O", 0.1708, 0.4762, 0.7184], ["O", 0.7394, 0.3324, 0.77], ["O", 0.7165, 0.2608, 0.8245], ["O", 0.4921, 0.5598, 0.8114], ["O", 0.1818, 0.8179, 0.804], ["La", 0.5071, 0.9231, 0.7434], ["O", 0.3565, 0.1567, 0.9622], ["P", 0.3369, 0.5213, 0.6443], ["P", 0.3484, 0.4579, 0.8018], ["P", 0.2493, 0.982, 0.7066], ["O", 0.7298, 0.1113, 0.8982], ["O", 0.4731, 0.5252, 0.6362], ["P", 0.5846, 0.4767, 0.7108], ["O", 0.072, 0.2232, 0.6785], ["O", 0.1367, 0.6038, 0.6776], ["O", 0.4616, 0.8243, 0.9193], ["O", 0.8149, 0.1279, 0.8479], ["O", 0.8491, 0.6568, 0.962], ["O", 0.5059, 0.4804, 0.9631], ["O", 0.0088, 0.1394, 0.7682], ["La", 0.2034, 0.2779, 0.7333], ["P", 0.5064, 0.8211, 0.8409], ["O", 0.0781, 0.9038, 0.7666], ["P", 0.8265, 0.8912, 0.6551], ["P", 0.8068, 0.2296, 0.7119], ["O", 0.5963, 0.4677, 0.9144], ["O", 0.3988, 0.1966, 0.6347], ["O", 0.8303, 0.7962, 0.6768], ["O", 0.3576, 0.7331, 0.7073]]}, "definitions": "The barrier for holes is the channel's valence edge less the insulator's, and that for electrons is the insulator's conduction edge less the channel's. By our own rule, the glass's valence edge passes over one filled level for every 20 anions, which in oxides usually puts it 0.2 to 0.7 eV under the highest, and with nitrogen can put it further. Its conduction edge passes over up to as many empty levels that are spread over fewer than ten atoms.", "run_times": ["r²SCAN and HSE06 on the channel's crystal (4 atoms): 11 s on 16 vCPUs (Intel Xeon).", "melt, quench and vibrations of the glass with PET-MAD, 6 runs (99 atoms): 812 to 2,364 s each on 4 vCPUs (AMD EPYC, Intel Xeon).", "r²SCAN relaxation of the glass in the DFT code, 6 runs (99 atoms): 220 to 445 s each on 16 vCPUs (AMD EPYC).", "levels of the glass in the DFT code, once with HSE06 and twice with dielectric-dependent PBE0, 6 runs (99 atoms): 234 to 857 s each on 16 vCPUs (AMD EPYC, Intel Xeon).", "melt and quench of the insulator on the channel with PET-MAD, 10 runs (289 atoms): 645 to 1,765 s each on 16 vCPUs (AMD EPYC, Intel Xeon).", "r²SCAN relaxation of the stack in the DFT code, 10 runs (379 atoms): 532 to 1,893 s each on 16 vCPUs (AMD EPYC, Intel Xeon)."]}